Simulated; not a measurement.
{"formula": "C4H21NO6", "space_group": "P2_1/m", "property": "band gap", "method": {"name": "HSE06, without phonons or spin–orbit coupling, but for the values that name the coupling", "program": "dft", "known_error": "In our tests on crystals of molecules or rare-gas atoms, HSE06's gap was 2 to 4.6 eV narrower than our G₀W₀'s and 3.8 narrower than one measured band gap, though 0.3 above one edge of absorption."}, "notes": ["Coordinates of k are in the reciprocal axes of the conventional cell."], "values": {"band_gap_eV": 6.13, "gap_type": "indirect", "valence_top_at": "zone-boundary point k = (0.5, 0, 0)", "conduction_bottom_at": "Γ", "least_direct_gap_eV": 6.25, "least_direct_gap_at": "Γ", "band_gap_with_spin_orbit_eV": 6.13}, "structure": {"cell": {"a": 7.423, "b": 7.88, "c": 8.47, "beta": 103.34}, "sites": [["C", "4f", 0.1979, 0.1027, 0.1577], ["C", "4f", 0.2325, 0.1518, 0.3372], ["H", "2e", 0.0983, 0.25, 0.9531], ["H", "2e", 0.6535, 0.25, 0.6039], ["H", "2e", 0.6688, 0.25, 0.96], ["H", "2e", 0.8597, 0.25, 0.5899], ["H", "2e", 0.8776, 0.25, 0.0725], ["H", "4f", 0.1169, -0.0133, 0.1286], ["H", "4f", 0.1443, 0.1499, 0.7005], ["H", "4f", 0.1218, 0.1031, 0.39], ["H", "4f", 0.2927, 0.5895, 0.6176], ["H", "4f", 0.2936, 0.5933, 0.8024], ["H", "4f", 0.3301, 0.085, 0.1222], ["H", "4f", 0.3626, 0.0987, 0.4064], ["H", "4f", 0.4561, 0.1497, 0.7426], ["O", "2e", 0.0685, 0.25, 0.7109], ["O", "2e", 0.5378, 0.25, 0.7575], ["O", "2e", 0.7307, 0.25, 0.5233], ["O", "2e", 0.7393, 0.25, 0.0735], ["O", "4f", 0.2999, 0.5146, 0.7124], ["N", "2e", 0.0972, 0.25, 0.0734]], "relaxed_in": "r²SCAN+rVV10", "starting_structure": "a measured one from the Crystallography Open Database"}, "ground_state": {"method": "r²SCAN+rVV10", "program": "dft", "energy_above_hull_meV_per_atom": 41, "band_gap_eV": 4.95, "magnetic_order": "none"}, "notes_on_the_results": {"notes": ["Spin–orbit coupling doesn't change the gap in r²SCAN on this structure, and so is taken not to change HSE06's.", "The remaining notes are on the crystal's structure and ground state.", "Its volume ends 10% smaller than in the measured structure from which it began. The calculation leaves out thermal and zero-point expansion."]}, "run_times": {"this_property": ["HSE06 single point with band energies (64 atoms, 12 k-points, bands at 6 k-points): 12 s on 16 vCPUs (AMD EPYC).", "r²SCAN single point, 2 runs (64 atoms): 6 s (3×3×3 k-mesh) and 28 s (80 k-points) on 16 vCPUs (Intel Xeon).", "r²SCAN single point with band energies, 2 runs (64 atoms, 3×3×3 k-mesh): 16 s (bands at 74 k-points) and 22 s (bands at 19 k-points) on 16 vCPUs (Intel Xeon).", "r²SCAN+SOC single point with band energies (64 atoms, 3×3×3 k-mesh, with a search for the band edges over many further k-points): 19 s on 16 vCPUs (Intel Xeon).", "Together these used 27 vCPU-minutes.", "Of these, the runs added for a study of the band edges with spin–orbit coupling (methods run: r²SCAN, r²SCAN+SOC) used 24 vCPU-minutes.", "A calculation may also rest on runs that weren't added for it."]}}